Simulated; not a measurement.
{"formula": "Ag3Cr2TiSe6", "space_group": "C2/m", "property": "electric field gradients and quadrupole couplings", "method": {"name": "r²SCAN", "program": "dft", "known_error": "In our tests on 74 crystals, none a known magnet or with a U, 83 quadrupole couplings lay typically 10% from the measured ones, but small ones can be far off, and in four salts with nearly degenerate d orbitals Fe's Mössbauer splittings were mostly 1.6 to 3 times too large."}, "notes": ["The gradients are for atoms at rest. Vzz is the tensor's principal value of largest size. A coupling is the size of eQVzz/h, for the isotope's tabulated quadrupole moment Q (Stone, IAEA, INDC(NDS)-0833, 2021). A site's number counts its element's sites in the structure's order.", "The gradients are those of the magnetic state, whose order, uneven filling of the orbitals or slight distortion can give a site a gradient or an asymmetry that the structure's symmetry forbids. Where it makes a site's atoms differ, the largest is given. An NQR line leaves out the hyperfine field of that order, which would split it.", "The remaining notes are on the crystal's structure and ground state.", "r²SCAN can give a metal moments that are too large, or that the real one lacks, and can choose the wrong order."], "caution": "Some of these results are doubtful; see the notes after them.", "structure": {"cell": {"a": 6.413, "b": 11.094, "c": 7.984, "beta": 104.39}, "sites": [["Ag", "2a", 0, 0, 0], ["Ag", "4g", 0, 0.2965, 0], ["Cr", "4h", 0, 0.1671, 0.5], ["Ti", "2d", 0, 0.5, 0.5], ["Se", "4i", 0.1048, 0, 0.3203], ["Se", "8j", 0.114, 0.329, 0.3189]], "relaxed_in": "r²SCAN", "starting_structure": "a calculated one from the Alexandria database"}, "values": {"sites": {"Ag1": {"Vzz_1e21_V_per_m2": -18.8, "asymmetry": 0.1}, "Ag2": {"Vzz_1e21_V_per_m2": -17.6, "asymmetry": 0.12}, "Cr": {"Vzz_1e21_V_per_m2": 0.52, "asymmetry": 0.44, "isotope": "53Cr", "quadrupole_coupling_size_MHz": 1.88, "highest_NQR_line_MHz": 0.969}, "Ti": {"Vzz_1e21_V_per_m2": 6.59, "asymmetry": 0.75, "Vzz_axis": "along b", "isotope": "49Ti", "quadrupole_coupling_size_MHz": 39.4, "highest_NQR_line_MHz": 7.94}, "Se1": {"Vzz_1e21_V_per_m2": -10.6, "asymmetry": 0.92}, "Se2": {"Vzz_1e21_V_per_m2": 9.72, "asymmetry": 0.91}}}, "ground_state": {"method": "r²SCAN", "program": "dft", "energy_above_hull_meV_per_atom": 67, "magnetic_order": "ferrimagnetic", "kind_of_order_is_decided_in_this_method": false}, "notes_on_the_results": {"notes": ["At Ag1, Ag2, Cr, Se1 and Se2, a coarser mesh of k-points may change the gradient by up to a quarter, or by 0.04 × 10²¹ V/m² where it is small.", "Where the asymmetry is near 1, Vzz's sign and axis say little.", "The remaining notes are on the crystal's structure and ground state.", "The magnetic order is undecided, since the lowest states are too close to rank with confidence.", "The gap depends on the order: in r²SCAN and on the same k-points, another state, with opposed spins and no net moment, has a gap of 0.41 eV.", "The ground state's bands, in r²SCAN, touch or overlap only slightly, and that functional can close a real gap."]}, "run_times": {"this_property": ["r²SCAN single point with electric field gradients, 2 runs (12 atoms, spin-polarised): 88 s (360 k-points) and 2.1 min (700 k-points) on 16 vCPUs (AMD EPYC)."]}}